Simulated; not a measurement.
{"formula": "MnAu3", "space_group": "I4/mmm", "property": "magnetocrystalline anisotropy and orbital moments", "method": {"name": "r²SCAN with spin–orbit coupling, in the projected form, by second variation, summed by tetrahedra", "program": "dft", "known_error": "On 20 ferromagnetic metals in our tests, given their measured structures and orders, it had the measured easy direction for 16 and the anisotropy constant within a factor of two for 10, but another order can reverse its sign. r²SCAN has no unique form for spins that can tilt. On 60 random magnets with small cells, in the DFT code but with smearing, older PAW data and coarser k-meshes, the spin–orbit part in its multicollinear form, which we trust less, differed from the projected form's by a median of 21%, and had the other sign for 6. In the projected form, second variation came within 10% of self-consistent runs for 56 of the 58 of those that had both."}, "notes": ["In the calculated order, spins are opposed in half of the Mn–Mn pairs at 4.09 Å and in half at 4.99 Å. The real crystal's pattern can be another.", "With so heavy an element, second variation can be a third off a self-consistent result.", "The anisotropy is for 0 K, and includes the dipolar energy. We haven't tested the orbital moments against measurements.", "An element's sites are numbered as they come in the structure.", "The remaining notes are on the crystal's structure and ground state.", "r²SCAN can give a metal moments that are too large, or that the real one lacks, and can choose the wrong order."], "caution": "The crystal's structure or ground state is in some doubt; see the notes after the results.", "structure": {"cell": {"a": 4.091, "c": 8.123}, "sites": [["Mn", "2a", 0, 0, 0], ["Au", "2b", 0, 0, 0.5], ["Au", "4d", 0, 0.5, 0.25]], "relaxed_in": "r²SCAN", "starting_structure": "a calculated one from the Alexandria database"}, "values": {"anisotropy_constant_MJ_per_m3": 0.12, "anisotropy_energy_meV_per_magnetic_atom": 0.051, "easy_axis": "[0 1 0.36]", "hard_axis": "[0 1 −0.71]", "direction_is_clear_of_the_k_point_error": true, "orbital_moments_μB": {"spins along [0 1 0.36]": {"Mn": -0.002, "Au2": 0.005}, "spins along a": {"Mn": -0.001, "Au2": 0.007}}}, "ground_state": {"method": "r²SCAN", "program": "dft", "energy_above_hull_meV_per_atom": 16, "magnetic_order": "antiferromagnetic"}, "notes_on_the_results": {"notes": ["Spin–orbit coupling is added to the collinear state by second variation. In r²SCAN the spin moments within atomic spheres are Mn ±4.35 μB.", "The easiest direction is [0 1 0.36]. Spins along a cost 0.051 meV per magnetic atom more, and along [0 1 −0.71], the hardest, 0.388. The barrier between the first two is K = 0.120 MJ/m³, to within about 0.056 from the k-points and how they are summed. The order has less symmetry than the crystal, and this is for the domain whose spins are reversed by the shortest step along b and kept by that along a.", "In meV per magnetic atom, the energy along a less that along [0 1 0.36] is made of +0.094 from spin–orbit coupling in second variation with smearing, −0.004 from removing the smearing and −0.039 from the dipolar fields between the atoms (without a sample's shape). Half the change in each element's spin–orbit energy is Mn −0.022, Au +0.131. That splits what two elements cause together equally between them, and would add up to the first part if second order were exact.", "Orbital moments are means over a site's atoms, projected on orthogonalised (Löwdin) atomic orbitals, in second variation, and positive where parallel to the atom's spin.", "The dipolar part is summed over the spin density of the run without spin–orbit coupling. It leaves out each atom's field on itself, taking an atom to be all the points that lie nearest to it. With touching spheres as the atoms, it would be −0.038 meV per magnetic atom, in place of −0.039.", "In its projected form, r²SCAN sees the spin density only along the direction that is being tested, so a tilt of the spins away from that direction has no exchange field.", "The finest k-mesh has 7,776 points. The directions' energies are summed on it by tetrahedra, which have no smearing but converge more slowly with the k-mesh. The density, the spin and orbital moments and the elements' shares have a Gaussian smearing of 0.1 eV. The PAW data and the cutoff, of 528 eV, are the defaults of the DFT code.", "The remaining notes are on the crystal's structure and ground state.", "Another structure of this formula, one from OQMD in space group Pmmn, lies 6 meV per atom below the crystal.", "In its magnetic order, a distortion strains the crystal by up to 0.5%, which is averaged out in the structure that is given."]}, "run_times": {"this_property": ["r²SCAN single point (8 atoms, 288 k-points, spin-polarised): 24 s on 8 vCPUs (Intel Xeon).", "NumPy and SciPy, dipolar sum over the spin density: 3 s on 8 vCPUs (Intel Xeon).", "r²SCAN single point with force-theorem magnetic anisotropy, continued from the converged state, 2 runs (8 atoms, 288 k-points, spin-polarised): 6.0 min (2,304-point k-mesh for the non-self-consistent bands) and 16 min (7,776-point k-mesh for the non-self-consistent bands) on 8 vCPUs (Intel Xeon).", "Together these used 3.0 vCPU-hours."]}}